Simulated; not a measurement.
{"formula": "AgHg2BS4", "space_group": "Pmn2_1", "property": "lattice thermal conductivity", "of": {"temperature_K": 600}, "method": {"name": "the phonons' Boltzmann equation with three-phonon, four-phonon and isotope scattering, and wave-like tunnelling between branches, on forces from r²SCAN", "program": "The DFT code, phono3py 4.13 and FourPhonon 1.3, with our own scripts for the force constants", "known_error": "In our tests near 300 K, some in PBEsol, crystals that were too anharmonic for this method or had imaginary modes came out at 0.3 to 4 times the measured value."}, "notes": ["The crystal is taken as perfectly ordered, and any mixing of its elements on one kind of site, as in a solid solution, would usually lower the conductivity, and greatly if their masses differ widely.", "Wavevectors q are in the reciprocal axes of the conventional cell.", "The values leave out spin–orbit coupling.", "The remaining notes are on the crystal's structure and ground state.", "r²SCAN puts Cu's and Ag's filled d levels too high, so such a compound's gap is typically 0.6 to 1.1 eV too narrow, and can close."], "caution": "Some of these results are doubtful; see the notes after them.", "structure": {"cell": {"a": 7.796, "b": 6.621, "c": 6.456}, "sites": [["Ag", "2a", 0, 0.148, 0], ["Hg", "4b", 0.2432, 0.2992, 0.4694], ["B", "2a", 0, 0.8108, 0.4944], ["S", "2a", 0, 0.0816, 0.6084], ["S", "2a", 0, 0.8099, 0.1947], ["S", "4b", 0.2088, 0.6784, 0.5848]], "relaxed_in": "r²SCAN", "starting_structure": "a calculated one from the Alexandria database"}, "values": {"conductivity_W_per_m_K": null}, "ground_state": {"method": "r²SCAN", "program": "dft", "energy_above_hull_meV_per_atom": 29, "magnetic_order": "none"}, "notes_on_the_results": {"notes": ["The conductivity isn't settled, since in displacements as large as thermal motion's at 600 K the cubic forces are 30.3% of the harmonic ones, and we trust force constants of the lattice at rest only up to 30%. The fitted force constants give no imaginary phonon.", "Its phonons' widths are on average 23.5% of their frequencies, counting none as over 100%, where we trust this perturbation theory only up to 8%. Without four-phonon scattering, whose calculated rates are unsure once they are so high, the mean width would be 12.8%. The solution itself came to 0.32 W/(m K), as a mean over directions. That and the figures below may be far off, and count as no values. In our tests, crystals that were too anharmonic mostly came out at 0.4 to 0.9 times their measured conductivities, but CuI at 4 times. The force constants were fitted to the forces in 86 randomly displaced supercells, with Born charges found by perturbation theory with r²SCAN.", "By direction, the solution came to 0.34 W/(m K) along a, 0.30 along b and 0.32 along c.", "The heat capacity is 1.91 MJ/(m³ K). In displacements as large as classical thermal motion's, the cubic forces are 30% of the harmonic ones. The strongest bonds set that figure, which says little of a loosely held atom. Over all the modes, most of which carry little heat, the phonons' widths are on average 23.5% of their frequencies, and would be 12.8% without four-phonon scattering. Four-phonon collisions make 43% of the scattering of those that carry the heat.", "Half of the heat is carried by phonons below 35 cm⁻¹, and nine tenths below 252, in a spectrum that reaches 628 and whose widest gap runs from 400 to 576. Half is carried by free paths of over 0.51 nm, in modes that hold 1.4% of the heat capacity. Half is carried by phonons that are faster than 1.2 km/s, and half by those that live longer than 0.54 ps. These medians follow whichever modes still carry the heat, so more scattering can raise them.", "By frequency, in steps of 50 cm⁻¹ from zero, the shares of the heat are 56, 18, 2, 10, 4, 2 and 6%, with 2% above 350. By branch, counted from the lowest at each wavevector, the first 6 carry 18, 19, 3, 2, 3 and 2%, and the other 42 together 53%.", "These are the 8 modes with the largest shares of the heat on this mesh of 441 wavevectors, each with its number of equivalent wavevectors, its frequency, speed and lifetime, and their joint share: branch 1 at q = (1/7, 0, 0), ×2, 10 cm⁻¹, 1.6 km/s, 13 ps, 5.4%; branch 2 at q = (1/7, 0, 0), ×2, 11 cm⁻¹, 1.8 km/s, 11 ps, 5.3%; branch 2 at q = (0, 1/7, 0), ×2, 12 cm⁻¹, 1.6 km/s, 10 ps, 4.8%; branch 2 at q = (1/7, 1/7, 0), ×4, 16 cm⁻¹, 1.4 km/s, 4.9 ps, 2.7%; branch 1 at q = (1/7, 0, 1/9), ×4, 13 cm⁻¹, 1.5 km/s, 4.4 ps, 2.6%; branch 1 at q = (0, 1/7, 0), ×2, 12 cm⁻¹, 1.4 km/s, 6.2 ps, 2.3%; branch 1 at q = (1/7, 1/7, 0), ×4, 15 cm⁻¹, 1.2 km/s, 4.4 ps, 2.1%; branch 2 at q = (0, 0, 1/9), ×2, 8 cm⁻¹, 1.4 km/s, 6.4 ps, 1.9%. The modes nearest Γ also stand for the longer waves that the mesh misses, so their shares, and those of the lowest frequencies, depend on the mesh. The four-phonon rates are sampled at random, so the lifetime and share of a mode that is scattered mostly that way can be far off.", "It would be 28% higher without four-phonon scattering, the same with one isotope of each element, and the same by relaxation times. Tunnelling between modes gives 81% of it, or 0.26 W/(m K), which is left out of the shares of the heat above. Our own correction for the longest sound waves, which phono3py's mesh samples poorly, gives 3% of the conductivity. In grains of 100 nm, whose walls scatter every phonon, it is 0.32 W/(m K), or 100% as much. Of the heat in those grains, tunnelling aside, half is carried below 41 cm⁻¹ and nine tenths below 257, and the lowest three branches carry 37%. With the bulk crystal's tunnelling, the conductivity within such a grain is 0.34 W/(m K) along a, 0.30 along b and 0.32 along c. Tunnelling isn't calculated again for the mean values without four-phonon scattering, with one isotope of each element and in grains, but is held at 0.26 W/(m K).", "By the fitted force constants, the lowest optical mode at Γ is 18 cm⁻¹, with 88% of its kinetic energy on Hg; and the lowest mode of the waves that double the cell, at q = (1/2, 1/2, 1/2), is 16 cm⁻¹, with 73% of its kinetic energy on Hg and 19% on Ag. Under 40 cm⁻¹ the fit can be off by tens of cm⁻¹, and can hide a weak instability.", "At 600 K its phonons are strongly damped. Heat then also shifts their frequencies, which is left out, and can change the value by a third or more.", "A separate calculation of its harmonic spectrum, by frozen waves, found no imaginary mode at its own wavevectors."]}, "run_times": {"this_property": ["Drawing of randomly displaced supercells: 2 s on 4 vCPUs (AMD EPYC).", "r²SCAN single point, 90 runs: from 10 s (48 atoms, 2×2×2 k-mesh) to 61 s (48 atoms, 18 k-points) on 16 vCPUs, summing to 32 min.", "r²SCAN DFPT permittivity and Born charges with their ground state (16 atoms, 72 k-points, 180-point k-mesh for the density and further k-points of its own for the field's response): 4.5 min on 4 vCPUs (AMD EPYC 9R45).", "phono3py and FourPhonon, phonon Boltzmann transport with three-phonon scattering and randomly sampled four-phonon processes, after a fit of force constants to given forces (16 atoms, 441 three-phonon q-points): 3.0 min on 16 vCPUs (Intel Xeon).", "Together these used 9.6 vCPU-hours."]}}